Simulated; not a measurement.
{"formula": "NpO2I", "space_group": "P2_1/m", "property": "refractive index and optical absorption", "method": {"name": "r²SCAN+rVV10 by independent particles, moved to HSE06's gap, without excitons, local fields, phonons or spin–orbit coupling", "program": "dft", "known_error": "In our test on PbTe, whose gap spin–orbit coupling nearly closes, this method falsely made it a solar cell of 28% efficiency."}, "notes": ["Spin–orbit coupling, which is left out, splits a partly filled f shell, and may change the gap and this spectrum markedly.", "The onsets share the error of HSE06's gap. We have no test on such magnets, and in our tests on four magnetic dioxides of actinides HSE06 missed the measured gap by 0.3 eV on average.", "The remaining notes are on the crystal's structure and ground state.", "A partly filled 5f shell has several states in r²SCAN, and a calculation can end in one that is up to 0.1 eV per atom above the lowest, with another gap and another ranking of the magnetic orders. An order of the 5f electrons can distort a crystal far more here than it really does: in our tests it strained a cubic one by 3.5%.", "The ground state's moments on neptunium are the spins alone, without the orbital moments that spin–orbit coupling brings. The real moments on neptunium, and their order, may be quite different, or they may vanish.", "r²SCAN puts the filled 5f levels of neptunium too high and the empty ones too low, so the real gap may be much wider than r²SCAN's, as it was by 1.5 to 2 eV in our tests of three dioxides.", "The ground state's two gaps alone don't show whether spin–orbit coupling has inverted the bands.", "With spin–orbit coupling a gap in r²SCAN+rVV10 is usually too narrow, unless the bands are inverted, so it needn't be nearer the real one than the gap without.", "r²SCAN+rVV10 can choose the wrong magnetic order, or give one to a crystal that really has none."], "caution": "Some of these results are doubtful; see the notes after them.", "values": {"refractive_index_at_long_wavelengths": 2.57, "electronic_permittivity": 6.63, "refractive_index_at_589_nm": 3.25, "refractive_index_at_589_nm_by_polarisation": {"at 4° from a": 2.57, "at 17° from c": 3.35, "nearly perpendicular to the ac plane": 3.72}, "birefringence_at_long_wavelengths": 0.335, "birefringence_at_589_nm": 1.154, "abbe_number": null, "onset_of_direct_absorption_at_1_per_μm_eV": 1.4, "onset_above_band_gap_eV": 0.13, "onset_of_direct_absorption_at_10_per_μm_eV": 2.14, "direct_absorption_at_589_nm_per_μm": 8.7, "efficiency_of_an_ideal_solar_cell_0.5_μm_thick_by_direct_absorption_percent": 26.1}, "structure": {"cell": {"a": 4.094, "b": 4.025, "c": 11.09, "beta": 100.16}, "sites": [["Np", "2e", 0.0442, 0.25, 0.141], ["O", "2e", 0.5501, 0.25, 0.1439], ["O", "2e", 0.9916, 0.25, 0.9316], ["I", "2e", 0.8158, 0.25, 0.6375]], "relaxed_in": "r²SCAN+rVV10", "starting_structure": "a guess, made by putting other elements into a known structure and scaling its cell"}, "ground_state": {"method": "r²SCAN+rVV10", "program": "dft", "energy_above_hull_meV_per_atom": 193, "magnetic_order": "antiferromagnetic"}, "notes_on_the_results": {"notes": ["Spin–orbit coupling takes much of r²SCAN+rVV10's gap, so this spectrum, which lacks it, may be far from the real one.", "Every transition is moved up by 0.84 eV, which makes the least direct gap 1.29 eV, as in HSE06. The band gap in HSE06 is 1.27 eV, and without phonons nothing is absorbed between the two.", "The transition across r²SCAN+rVV10's least direct gap is forbidden or nearly so: its Kane energy 2|p|²/m is under 0.01 eV. No transition at that point up to 3.0 eV higher has a mean Kane energy of 1 eV.", "Some polarisation reaches 1 per μm at 1.33 eV, and at 1.83 eV all of them do, a spread of 0.51 eV. The first polarisation lies at 50° from c and the last at 3° from a, 52° apart. In between, the strongest absorption falls back to 1.1 per μm, at 1.74 eV.", "Up to 8 eV, the mean ε₂, smoothed by 0.1 eV, has peaks of 6.2 at 2.8 eV, 4.2 at 4.3 eV and 4.5 at 7.2 eV.", "Light of 589 nm lies above the direct gap, so the index there is the real part of a complex one, which we haven't tested and which can change fast with the wavelength. The mean index doesn't rise from 656 nm to 486, where it is 3.11 and 2.94, so it has no Abbe number.", "Sunlight (AM1.5G) offers 36.8 mA/cm² above the band gap of 1.27 eV, of which a film 500 nm thick on a mirror, with no reflection at its front, absorbs 29.4. With only the radiative loss of a perfect absorber with that gap, a film's efficiency would be 26.1%. That is as uncertain as the absorption near the edge.", "The shift exceeds the gap that it corrects, so the strength of the absorption near the edge is uncertain. Where that absorption is strong, the index is uncertain too, even at long wavelengths. In a magnet one shift for all transitions is crude, and those within an ion's own shell, which colour many such crystals, are missing. Local fields would lower the index and the absorption most for light polarised perpendicular to its layers. In our tests on four layered semiconductors, that index less the one within the layers was 0.2 to 0.6 too high, so a large birefringence may be half the real one, and a small one many times too small or of the wrong sign. With Np, spin–orbit coupling could lower the edge by anything from almost nothing to about 1.2 eV, and no value from this spectrum is corrected for that. If p, d or f levels of Np and I form a band edge, spin–orbit coupling mixes them, which can brighten a weak or forbidden transition, though not one that parity forbids, and can shrink the spread between polarisations. r²SCAN+rVV10 misplaces the f levels of Np, so the transitions from or to them are unreliable.", "The remaining notes are on the crystal's structure and ground state.", "The crystal's relaxation began in space group Cmcm with 8 atoms in the primitive cell, and didn't keep that symmetry."]}, "run_times": {"this_property": ["HSE06 single point with band energies, 2 runs (16 atoms, 24 k-points, bands at 7 k-points, spin-polarised): 15 to 21 min each on 16 vCPUs (Intel Xeon).", "PBEsol+U single point, 2 runs (16 atoms, 8 k-points, spin-polarised): 50 to 82 s each on 4 vCPUs (Intel Xeon).", "PBEsol+U search for the lowest filling of the orbitals (16 atoms, 8 k-points, spin-polarised, light settings): 2.2 min on 4 vCPUs (Intel Xeon).", "r²SCAN+rVV10 single point with independent-particle optics, 2 runs (16 atoms, 192 k-points, spin-polarised): 6.1 min (1 k-point for the optics, 68 empty bands) and 2.3 h (116 empty bands, k·p interpolation between the k-points) on 16 vCPUs (Intel Xeon).", "Together these used 48 vCPU-hours."]}}